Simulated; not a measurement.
{"formula": "YMg2Co", "space_group": "Cmcm", "property": "relaxed structure and formation energy", "method": {"name": "r²SCAN", "program": "dft", "known_error": "On magnetic metals in our tests, it missed measured formation enthalpies by 0.08 eV per atom and volumes by 2% on average. Its competing phases and elements may have used any of our builds. Put on one zero, their energies agreed within 0.13 meV per atom in nine of ten, but about one magnetic run in fifty ended in another state."}, "notes": ["A learned potential took the relaxation's first steps, and DFT finished it. No distortion of lower symmetry was looked for, except any that an order of spins or orbitals brings, so the crystal may be unstable against one.", "The hull is built from a list of measured and predicted phases of these elements, in the same method. Most of those were relaxed by a learned potential and then loosely by DFT, which in a few left the potential's cell as it was.", "In our tests the cohesive energies of 22 transition metals missed by 0.4 eV per atom on average, and a compound carries its elements' errors in proportion.", "The states at the Fermi level are averaged over about 0.1 eV.", "The formation energy is relative to hcp Y (ferromagnetic in r²SCAN, unlike the real metal; the moments lower that metal by about 40 meV per Y atom), hcp Mg and ferromagnetic fcc Co (lower in r²SCAN than its usual form).", "r²SCAN puts the magnetic metals Cr, Fe and Co too low in energy beside many of their compounds, so one that has been made can seem unstable, most of all where that element is among its competing phases. In our tests, the formation energies of CoSb, Co₂P, Zr₂Co, HfCo₂, FeGe, FeSi and Cr₃Si lay about 0.1 to 0.2 eV per atom above measured ones, but those of Pt's alloys with Cr or Fe (CrPt₃, FePt, FePt₃ and Fe₃Pt) lay about as far below.", "r²SCAN can give a metal moments that are too large, or that the real one lacks, and can choose the wrong order."], "structure": {"cell": {"a": 3.886, "b": 10.156, "c": 8.554}, "sites": [["Y", "4c", 0, 0.0612, 0.25], ["Mg", "8f", 0, 0.3484, 0.0539], ["Co", "4c", 0, 0.7661, 0.25]], "relaxed_in": "r²SCAN", "before_relaxation": {"source": "a calculated one from the Alexandria database", "space_group": "Cmcm", "cell": {"a": 3.953, "b": 9.906, "c": 8.431}, "sites": [["Y", "4c", 0, 0.0644, 0.25], ["Mg", "8f", 0, 0.3473, 0.057], ["Co", "4c", 0, 0.7637, 0.25]]}}, "values": {"formation_energy_eV_per_atom": -0.015, "energy_above_hull_meV_per_atom": 96, "cohesive_energy_eV_per_atom": 3.08, "band_gap_eV": 0.0, "states_at_fermi_level_per_eV_per_atom": 0.42, "unenhanced_sommerfeld_coefficient_mJ_per_K2_per_mol_of_atoms": 0.99, "density_g_per_cm3": 3.87, "volume_Å3_per_atom": 21.1, "magnetic_order": "antiferromagnetic", "kind_of_order_is_decided_in_this_method": true, "net_moment_μB_per_formula_unit": 0.0, "dimensions_of_bonding": 3, "is_polar": false, "nearest_neighbours_Å": {"Mg–Co": 2.7, "Y–Co": 2.85}, "neighbours": {"Y": "3 Co (2 at 2.85 and 1 at 3.00 Å) and 10 Mg (6 at 3.36 and 4 at 3.37 Å)", "Mg": "3 Co (2 at 2.70 and 1 at 2.85 Å), 4 Mg (2 at 2.94, 1 at 3.21 and 1 at 3.35 Å) and 5 Y (3 at 3.36 and 2 at 3.37 Å)", "Co": "6 Mg (4 at 2.70 and 2 at 2.85 Å) and 3 Y (2 at 2.85 and 1 at 3.00 Å)"}, "shortest_distances_of_other_pairs_Å": {"Y–Y": 3.89, "Co–Co": 3.89}, "lowest_mixture_of_other_formulas": [{"formula": "YMg3", "space_group": "Fm-3m", "share_of_atoms": 0.375, "formation_energy_eV_per_atom": -0.097, "structure_is_from": "the Materials Project"}, {"formula": "Y3Co8", "space_group": "Im-3m", "share_of_atoms": 0.344, "formation_energy_eV_per_atom": -0.14, "structure_is_by_analogy": true}, {"formula": "Y2Mg7", "space_group": "Cmcm", "share_of_atoms": 0.281, "formation_energy_eV_per_atom": -0.092, "structure_is_by_analogy": true}], "energy_above_that_mixture_meV_per_atom": 96}, "notes_on_the_results": {"notes": ["Another structure of this formula, one from Alexandria in space group C2/c, lies 1 meV per atom below the crystal, which counts as a tie, and has nearly the same volume."]}, "run_times": {"relaxation_and_ground_state": ["The learned potential PET-OMat, first guess at the structure, which DFT may not use (8 atoms): 8 s on 4 vCPUs (AMD EPYC).", "r²SCAN single point, 6 runs (8 atoms): from 15 s (72 k-points, spin-polarised) to 45 s (240 k-points, spin-polarised, light settings) on 4 vCPUs (Intel Xeon), summing to 2.4 min.", "r²SCAN single point, 13 runs (spin-polarised): from 7 s (16 atoms, 120 k-points, light settings) to 51 s (16 atoms, 320 k-points) on 16 vCPUs, summing to 3.6 min.", "r²SCAN relaxation, 3 runs (spin-polarised, 5 steps): from 10 s (8 atoms, 240 k-points) to 47 s (16 atoms, 120 k-points) on 16 vCPUs, summing to 85 s.", "r²SCAN single point with band energies (16 atoms, 320 k-points, bands at 144 k-points, spin-polarised): 27 s on 16 vCPUs (AMD EPYC).", "Together these used 98 vCPU-minutes."]}}